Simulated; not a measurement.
{"formula": "Al2O3", "space_group": "R-3c", "property": "point defect", "of": {"defect": "Hf on Al's site"}, "method": {"name": "r²SCAN supercell at one k-point, searched from several starting structures in PBEsol, relaxed in VASP, given its energies by single points in our DFT code, corrected for its size, and set against HSE06's band edges, with VASP's changes of energy in a larger supercell of 190 atoms", "program": "VASP 6.6.1 for the supercells' structures, with our DFT code for their energies, our DFT code for the band edges and the permittivity, and pydefect 0.10.1 for the correction", "known_error": "Twenty donors' levels were 0.15 eV from measured ones on average, but the seven deeper than 0.1 eV were 0.4 off and the worst 1.4; formation energies were 0.5 eV off for Schottky and Frenkel pairs, nearly all in halides, and a like calculation of neutral oxygen vacancies was 0.8 eV off; those tests had no larger supercell. All those tests but the oxygen vacancies' had VASP's energies for the supercells, and not our DFT code's. The cells weren't relaxed again in our DFT code, which would usually change the energies only slightly. A capture's relaxation and emission peak are more sensitive to that."}, "notes": ["Charges from +1 to −3 were calculated, in a supercell of 80 atoms whose images lie 9.5 Å apart. There, at one mean-value k-point, away from Γ, VASP relaxed 23 defect structures with PBEsol, and then, with r²SCAN, the best at each charge that the defect held. A relaxation stops, often at its first step in the second functional, once it is predicted to gain under 4 meV more in the first or 8 meV in the second, and that gain is counted. One that runs out of steps may have up to 50 meV left. The size correction (after Kumagai and Oba) uses a static permittivity of 9.3 to 11.3 by axis.", "The remaining notes are on the crystal's structure and ground state.", "The gap in r²SCAN is typically 20 to 30% too narrow, by our tests."], "caution": "Some of these results are doubtful; see the notes after them.", "values": {"host_band_gap_eV": 8.09, "stable_charges": [1, 0, -1, -2], "transition_levels": [{"charges": "+1/0", "above_valence_band_eV": 6.82, "below_conduction_band_eV": 1.28}, {"charges": "0/-1", "above_valence_band_eV": 7.61, "below_conduction_band_eV": 0.49}, {"charges": "-1/-2", "above_valence_band_eV": 8.06, "below_conduction_band_eV": 0.03}], "formation_energy_with_fermi_level_at_valence_band_top_eV": {"+1": -2.85, "0": 3.97, "-1": 11.58, "-2": 19.64, "-3": 27.79}, "formation_energy_with_fermi_level_in_mid_gap_eV": 1.2, "growth_for_these_energies": {"favours_the_defect": "most", "chemical_potentials_from_elements_at_0_K_eV": {"Hf": -0.84, "Al": -0.35}, "in_equilibrium_with": ["solid HfAl₂ from the Materials Project", "solid HfO₂ from the Materials Project"]}, "unpaired_electrons": {"+1": 0, "0": 1, "-1": 0, "-2": 1}, "capture_of_a_carrier": {"charge_before": 0, "captures": "hole", "zero_phonon_line_eV": 6.82, "relaxation_energy_eV": 1.12, "mean_phonon_energy_meV": 89, "huang_rhys_factor": 12.5, "classical_barrier_to_nonradiative_capture_eV": 7.28, "emission_peak_if_radiative_eV": 5.7, "emission_width_at_300_K_eV": 0.77}}, "structure": {"cell": {"a": 4.759, "c": 12.995}, "sites": [["Al", "12c", 0, 0, 0.1481], ["O", "18e", 0.3064, 0, 0.25]], "relaxed_in": "r²SCAN", "starting_structure": "a measured one from the Crystallography Open Database"}, "ground_state": {"method": "r²SCAN", "program": "our DFT code", "energy_above_hull_meV_per_atom": 0, "magnetic_order": "none"}, "notes_on_the_results": {"notes": ["Aligned by the mean electrostatic potential, HSE06's valence-band top lies 0.89 eV below r²SCAN's, and its conduction-band bottom 0.05 eV above r²SCAN's, whose gap is 7.16 eV with the supercell's settings. Unless it is said below, a deep level stays put while those edges move, so its depth changes by that edge's shift.", "The formation energies and levels are from single points in our DFT code with r²SCAN, at the same k-point, on the structures that VASP relaxed: the perfect cell's and the defect's at charges of +1, 0, −1, −2 and −3. The elements' energies are our DFT code's too, as the chemical potentials are. The structures, the spins, the orbitals that decide which states count, the changes in the larger supercell and the relaxation that follows a capture are VASP's. So are r²SCAN's own gap and band edges above, and the energy by which the perfect crystal traps a carrier, which therefore compares only roughly with the energies here.", "With r²SCAN, VASP also relaxed the states that are stable or nearly so in a larger supercell, of 190 atoms whose images lie 12.7 Å apart, and corrected them likewise. That changed their energies by −0.01 eV at +1, −0.05 eV at 0, +0.01 eV at −1, +0.04 eV at −2 and −0.11 eV at −3. The results include those changes, while the structures, the relaxation that follows a capture and any other state's energy are the first cell's. Counting from the valence-band top, the first cell alone gave (+1/0) at 6.86 eV; (0/−1) at 7.54 eV; (−1/−2) at 8.03 eV.", "At a charge of +1, it has 6 O at 1.96 to 2.11 Å, where Al had 6 O at 1.86 to 1.97 Å. At a charge of 0, with one unpaired electron and 84% of the atoms' spin on one Hf, it has 6 O at 2.01 to 2.19 Å, where Al had 6 O at 1.86 to 1.97 Å. At a charge of −1, it has 6 O at 2.01 to 2.24 Å, where Al had 6 O at 1.86 to 1.97 Å, and lies 0.3 Å off the site, and one Al atom has moved 0.9 Å towards the defect's site. At a charge of −2, with one unpaired electron and 73% of the atoms' spin on one Hf, it has 6 O at 2.02 to 2.27 Å, where Al had 6 O at 1.86 to 1.97 Å, and lies 0.3 Å off the site, and one Al atom has moved 0.9 Å towards the defect's site.", "At a charge of −3 it or the atoms near it can rearrange, but the best such structure that was found misses being stable by 0.06 eV where it comes nearest: it has 6 O at 1.96 to 2.28 Å, where Al had 6 O at 1.86 to 1.97 Å, and lies 0.3 Å off the site, and one Al atom has moved 1.2 Å towards the defect's site.", "At a charge of 0 the defect can capture a hole from the valence-band top, which frees 6.82 eV. The atoms then move, by 1.3 amu^½ Å in mass-weighted distance, and give 1.12 eV to phonons, so the emission peaks at 5.70 eV. Of that relaxation, 0.48 eV is the correction for the cell's size, mostly for the ions' polarisation beyond it. The motion and its forces are only those within the cell. By the forces that set off that motion, the phonons' mean energy is 89 meV, and so the Huang–Rhys factor is 13. That makes the band 0.74 eV wide at half its height in the cold, and 0.77 eV at 300 K. The two states' parabolas cross 7.3 eV up, which is the classical barrier to capture without light. Any error in HSE06's gap passes into these energies. Stiff modes rule the phonons' mean energy, so the Huang–Rhys factor is a lower bound. The hole is taken from its band's edge, though by this method it first traps itself in this crystal, by 0.81 eV, which would lower the zero-phonon line by as much. In our tests in GaN, this method's emission peaks were 0.15 to 0.9 eV too low.", "Where Hf has a partly filled d or f shell, its levels are less sure, since r²SCAN misplaces such a shell. That near the conduction-band bottom, and at so high a charge, (−1/−2) may not lie in the gap at all, given the error of the correction for the cell's size.", "O₂ is taken as no richer than at 1000 K and 1 bar, and all else is at 0 K. With the Fermi level less than 2.85 eV above the valence-band top its energy is below zero, so it would form until it had pushed the Fermi level back.", "The level (−1/−2) lies inside r²SCAN's own conduction band, and would leave the gap if it moved with that edge to HSE06's. Only the nearest neighbours are listed, so longer bonds may be left out. HSE06 often makes so wide a gap too narrow, by a few tenths of an eV or, in the widest, by over 2 eV, so levels may lie further from one edge or both than is given, and one just inside the true gap may be missed. The edges' error also passes into the formation energies of charged states, and of those with a shallow or localised carrier."]}, "run_times": {"this_property": ["Our DFT code, r²SCAN single point, 7 runs: from 6 s (10 atoms, 100 k-points) to 49 s (80 atoms, 1 k-point, spin-polarised, charged cell) on 4 vCPUs (Intel Xeon), summing to 3.6 min.", "Our DFT code, HSE06 single point with band energies (10 atoms, 4×4×4 k-mesh, bands at 1 k-point): 9 s on 16 vCPUs (AMD EPYC).", "Our DFT code, r²SCAN single point with band energies (10 atoms, 6×6×6 k-mesh, bands at 4 k-points): 5 s on 4 vCPUs (Intel Xeon).", "Our DFT code, r²SCAN DFPT Γ-point phonons, permittivity and Born charges with their ground state (10 atoms, 100 k-points, 100-point k-mesh for the density and further k-points of its own for the field's response): 9 s on 16 vCPUs (AMD EPYC).", "pydefect, finite-size charge corrections, 30 runs: 2 to 4 s each on 4 vCPUs, summing to 76 s.", "Its runs, timed or not, include those on the perfect crystal, and any on an element, but not those behind its hull of competing phases."]}}